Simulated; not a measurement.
{"formula": "Sc2Mg2Ti", "space_group": "I4/mmm", "property": "electric field gradients and quadrupole couplings", "method": {"name": "r²SCAN", "program": "dft", "known_error": "In our tests on 74 crystals, none a known magnet or with a U, 83 quadrupole couplings lay typically 10% from the measured ones, but small ones can be far off, and in four salts with nearly degenerate d orbitals Fe's Mössbauer splittings were mostly 1.6 to 3 times too large."}, "notes": ["The gradients are for atoms at rest. Vzz is the tensor's principal value of largest size. A coupling is the size of eQVzz/h, for the isotope's tabulated quadrupole moment Q (Stone, IAEA, INDC(NDS)-0833, 2021).", "The gradients are those of the magnetic state, whose order, uneven filling of the orbitals or slight distortion can give a site a gradient or an asymmetry that the structure's symmetry forbids. Where it makes a site's atoms differ, the largest is given. An NQR line leaves out the hyperfine field of that order, which would split it."], "caution": "Some of these results are doubtful; see the notes after them.", "values": {"sites": {"Sc": {"Vzz_1e21_V_per_m2": -0.29, "asymmetry": 0.04, "Vzz_axis": "along c", "isotope": "45Sc", "quadrupole_coupling_size_MHz": 1.56, "highest_NQR_line_MHz": 0.335}, "Mg": {"Vzz_1e21_V_per_m2": -0.02}, "Ti": {"Vzz_1e21_V_per_m2": 1.29, "asymmetry": 0.02, "isotope": "49Ti", "quadrupole_coupling_size_MHz": 7.7, "highest_NQR_line_MHz": 1.65}}}, "structure": {"cell": {"a": 3.224, "c": 21.493}, "sites": [["Sc", "4e", 0, 0, 0.407], ["Mg", "4e", 0, 0, 0.2008], ["Ti", "2a", 0, 0, 0]], "relaxed_in": "r²SCAN", "starting_structure": "a calculated one from the Alexandria database"}, "ground_state": {"method": "r²SCAN", "program": "dft", "energy_above_hull_meV_per_atom": 14, "magnetic_order": "antiferromagnetic"}, "notes_on_the_results": {"notes": ["At Mg and Ti, a coarser mesh of k-points may change the gradient by up to a quarter, or by 0.04 × 10²¹ V/m² where it is small.", "At Mg the asymmetry comes out as 0.01, and 25Mg's coupling and highest NQR line as 0.115 and 0.034 MHz. Only Vzz is given as a value, and it shows only that the gradient is near zero, since in a metal so small a one may be mostly the k-mesh's noise.", "The remaining notes are on the crystal's structure and ground state.", "Only some starts reach its moments, and DFT often gives such a metal moments that the real one lacks, so this one's may not be real."]}, "run_times": {"this_property": ["r²SCAN single point with electric field gradients, 2 runs (10 atoms, spin-polarised): 26 s (800 k-points) and 49 s (1,760 k-points) on 16 vCPUs (AMD EPYC)."]}}